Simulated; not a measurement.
{"formula": "Lu0.7Bi1.3Sn2O7", "space_group": "Fd-3m", "property": "random alloy", "of": {"alloy": "(Lu1-xBix)2Sn2O7", "x": 0.65}, "method": {"name": "r²SCAN on a special quasirandom cell of 110 atoms, at 0 K and without the entropy of mixing; the gap is HSE06's without spin–orbit coupling, self-consistent on one k-point, plus what a dense mesh adds in the end members, and with degenerate band edges averaged", "program": "The DFT code, and icet 4.0 for the arrangement", "known_error": "We have no test on such alloys, and in our tests on seven alloys with a gap and no moments, whose interaction parameters were between 0 and 0.25 eV, those lay 0.03 eV from measured or fitted values on average, usually above."}, "notes": ["In our tests two codes' mixing energies differed by up to 1.3 meV per atom, which here would be 0.03 eV in the interaction parameter.", "The distances are means over each shared site's 8 nearest atoms in the structure that is given, and leave out any bond that the cell has formed since."], "caution": "Some of these results are doubtful; see the notes after them.", "structure": {"origin_choice": 2, "cell": {"a": 10.578}, "sites": [[{"Lu": 0.35, "Bi": 0.65}, "16c", 0, 0, 0], ["Sn", "16d", 0.5, 0.5, 0.5], ["O", "8a", 0.125, 0.125, 0.125], ["O", "48f", 0.4195, 0.125, 0.125]], "relaxed_in": "r²SCAN", "starting_structure": "one between the relaxed Lu2Sn2O7 and Bi2Sn2O7, both begun in the structure of Lu2Sn2O7, which is a calculated one from the Materials Project"}, "values": {"band_gap_eV": null, "end_members_gaps_in_this_structure_eV": {"Lu2Sn2O7": 4.42, "Bi2Sn2O7": 3.83}, "mixing_energy_meV_per_atom": -9.1, "interaction_parameter_eV_per_shared_site": -0.22, "formation_energy_eV_per_atom": -2.034, "density_g_per_cm3": 8.35, "volume_Å3_per_atom": 13.45, "volume_above_vegards_law_percent": 1.9, "mean_lengths_of_the_given_structures_bonds_Å": {"Lu–O": 2.46, "Bi–O": 2.57}}, "ground_state": {"method": "r²SCAN", "program": "dft", "energy_above_hull_meV_per_atom": 5}, "notes_on_the_results": {"notes": ["The cell didn't keep the structure that is given, since the atoms of one kind of site moved 0.27 Å together, so its values are those of a distorted form.", "Its gap in HSE06 has no value. Taken as they stand, this cell's levels give 4.52 eV, but that is 0.5 eV above the line between the end members' gaps, which may come from a distortion that they weren't free to make, or from so small a cell's lack of the clusters that would narrow it.", "By a learned potential, Bi2Sn2O7 would distort in this structure and gain 19 meV per atom. Its energy and volume leave that out, while the alloy's cell was free to distort, so the mixing energy may be too low, and the departure from Vegard's law may be the distortion's.", "Among measured and predicted phases the hull is of Bi2Sn2O7 (Cc) and Lu2Sn2O7 (Fd-3m), and lies 14 meV per atom below the end members in this structure, from which the mixing energy is taken.", "The structure is the supercell's average, in Lu2Sn2O7's symmetry, and the atoms lie up to 0.38 Å from its sites. A learned potential took the relaxation's first steps, and DFT finished it.", "The formation energy is relative to rhombohedral Bi, hcp Lu (ferromagnetic in r²SCAN, unlike the real metal; the moments lower that metal by about 25 meV per Lu atom), grey Sn and O₂ molecules."]}, "run_times": {"this_property": ["r²SCAN single point, 3 runs (22 atoms): from 4 s (3×3×3 k-mesh) to 10 s (4×4×4 k-mesh, spin-polarised) on 4 vCPUs (AMD EPYC), summing to 20 s.", "r²SCAN relaxation (22 atoms, 4×4×4 k-mesh, 4 steps): 8 s on 4 vCPUs (AMD EPYC).", "r²SCAN single point with band energies, 2 runs (22 atoms, 4×4×4 k-mesh): 5 s (bands at 2 k-points) and 8 s (bands at 20 k-points) on 4 vCPUs (AMD EPYC).", "r²SCAN+SOC single point with band energies (22 atoms, 3×3×3 k-mesh, bands at 6 k-points): 6 s on 16 vCPUs (AMD EPYC).", "The learned potential PET-MAD, first guess at the structure, which DFT may not use (22 atoms): 17 s on 4 vCPUs (AMD EPYC).", "r²SCAN single point, 5 runs (22 atoms): from 10 s (3×3×3 k-mesh, spin-polarised) to 18 s (40 k-points) on 4 vCPUs (AMD EPYC), summing to 70 s.", "r²SCAN relaxation, 3 runs (22 atoms, 3×3×3 k-mesh): from 8 s (2 steps) to 13 s (6 steps) on 4 vCPUs (AMD EPYC), summing to 33 s.", "r²SCAN relaxation (110 atoms, 2×2×2 k-mesh, 8 steps): 2.4 min on 16 vCPUs (AMD EPYC).", "r²SCAN single point with band energies, 5 runs (22 atoms): from 8 s (3×3×3 k-mesh, bands at 6 k-points) to 14 s (3×3×3 k-mesh, bands at 21 k-points) on 4 vCPUs (AMD EPYC), summing to 50 s.", "r²SCAN single point with band energies (110 atoms, 1 k-point, bands at 20 k-points): 1.9 min on 16 vCPUs (AMD EPYC).", "The learned potential PET-MAD, relaxations of the shaken end members, with the choice of their supercell (110 atoms): 2.7 min on 4 vCPUs (AMD EPYC).", "HSE06 single point with band energies, 4 runs (22 atoms, bands at 4 k-points): from 15 s (16 k-points) to 33 s (5 k-points) on 16 vCPUs (AMD EPYC), summing to 1.8 min.", "icet and the learned potential PET-MAD, search for a special quasirandom structure, and its relaxation to start DFT from (110 atoms): 97 s on 4 vCPUs (Intel Xeon).", "r²SCAN+SOC single point with band energies, 2 runs (22 atoms, 5 k-points, bands at 4 k-points): 23 to 24 s each on 4 vCPUs (AMD EPYC).", "r²SCAN+SOC single point with band energies (110 atoms, 1 k-point, bands at 2 k-points): 83 s on 16 vCPUs (AMD EPYC).", "HSE06 single point with unfolded bands (110 atoms, 1 k-point, bands at 4 k-points): 48 min on 16 vCPUs (AMD EPYC).", "Together these used 15 vCPU-hours.", "Of these, the runs added for a random alloy's supercell (methods run: r²SCAN, a learned potential, HSE06, r²SCAN+SOC) used 15 vCPU-hours.", "A calculation may also rest on runs that weren't added for it.", "Its runs, timed or not, include those on its pure end members."]}}